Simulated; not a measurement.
{"formula": "TiMnPtAl", "space_group": "F-43m", "property": "large polarons", "method": {"name": "r²SCAN, by Fröhlich's model and Feynman's solution of it, from the band masses, the Born charges and the vibrations at Γ", "program": "dft", "known_error": "In our tests on six simple semiconductors and halides, the electrons' coupling lay within 20% of the value that follows from measurements in five (listed by Devreese, arXiv:cond-mat/0004497) and was half of it in CuCl (whose measured phonon we took from memory), and holes, edges of d or f bands and compounds of Pb, Bi or Po weren't tested."}, "notes": ["Spin–orbit coupling is left out. Where an edge is made of the levels of Pt, other than s levels, it can change that carrier's mass severalfold, and the other values change with the mass.", "Masses are in electron masses, at the polar phonons' energy from each band edge, and α is the Fröhlich coupling. The model leaves out short-range forces, which can trap a carrier whatever its α.", "The remaining notes are on the crystal's structure and ground state.", "In an intermetallic compound, boride, carbide or silicide of a transition metal, the gap in r²SCAN can be too wide as well as too narrow."], "caution": "Some of these results are doubtful; see the notes after them.", "values": {"electron_frohlich_coupling": 0.238, "electron_polaron_binding_meV": 10, "electron_polaron_mass_m_e": 1.1, "hole_frohlich_coupling": 0.177, "hole_polaron_binding_meV": 7.6, "hole_polaron_mass_m_e": 0.65, "mean_longitudinal_polar_phonon_meV": 43}, "structure": {"cell": {"a": 6.014}, "sites": [["Ti", "4a", 0, 0, 0], ["Mn", "4c", 0.25, 0.25, 0.25], ["Pt", "4d", 0.75, 0.75, 0.75], ["Al", "4b", 0.5, 0.5, 0.5]], "relaxed_in": "r²SCAN", "starting_structure": "a calculated one from the Open Quantum Materials Database"}, "ground_state": {"method": "r²SCAN", "program": "dft", "energy_above_hull_meV_per_atom": 44, "magnetic_order": "none"}, "notes_on_the_results": {"notes": ["ε∞ is 28.10 and ε₀ is 44.8, and 1/ε∞ − 1/ε₀, as a mean over directions, is 0.0133. The longitudinal polar modes that screen most lie at about 41 meV.", "Electrons, at X: the conductivity mass is 1.1, and α uses ⟨√m⟩² = 1.0. Summed over the polar modes, α is 0.24, and with a mean phonon of 43 meV the length √(ħ/2mω) is 9.4 Å. The polaron is bound by 10.2 meV, and its mass is 1.1.", "Holes, at Γ: the conductivity mass is 0.63, and α uses ⟨√m⟩² = 0.56, over 3 bands. Summed over the polar modes, α is 0.18, and with a mean phonon of 43 meV the length √(ħ/2mω) is 12.6 Å. The polaron is bound by 7.6 meV, and its mass is 0.65. By direction and band, the masses run from about 0.27 to 0.82 or more, so one mass stands for them only roughly.", "Each band within 0.12 eV of an edge is calculated out to 0.4 Å⁻¹ from it, and interpolated smoothly between the calculated directions. The conductivity mass is from the carriers' mean squared speed in those bands, by Boltzmann's weights. Their kT is set to two fifths of the phonons' energy, so that a parabolic band's current would be carried at that energy.", "For the coupling and the range of masses, a band is taken as a parabola in each direction, which understates α and the polaron's mass where it flattens further out. Where it doesn't reach the phonons' energy, the parabola is fitted where it comes nearest to that, and is rough. In the coupling, a split-off band counts by its Boltzmann factor at 300 K, or is left out if it's over 0.04 eV away and flat in some direction. A polaron's mass is the conductivity mass times the factor that Feynman's whole solution gives for the ellipsoid that best fits its band.", "With so narrow a calculated gap, ε∞ and a light band's mass can be far off, and the polarons' values with them."]}, "run_times": {"this_property": ["r²SCAN DFPT Γ-point phonons, permittivity and Born charges with their ground state (4 atoms, 9×9×9 k-mesh, further k-points of its own for the field's response): 25 s on 4 vCPUs (AMD EPYC).", "r²SCAN single point with band energies, 3 runs (4 atoms, 432 k-points): from 5 s (bands at 7 k-points) to 8 s (bands at 49 k-points) on 4 vCPUs (Intel Xeon), summing to 20 s.", "Together these used 3.0 vCPU-minutes."]}}